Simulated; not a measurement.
{"formula": "MgAu2", "space_group": "Cmcm", "property": "Bader charges", "method": {"name": "r²SCAN, with Bader's analysis of the density", "program": "our DFT code", "known_error": "In our tests on over 100 crystals, our DFT code's and VASP's mean charges of an element differed by 0.01 e in the median, and by about 0.3 e at most, in perchlorates, where our DFT code's match a calculation with all the electrons."}, "notes": ["Sites are numbered by element in the order of the structure's list, and are given only where an element's atoms differ by 0.05 e or more.", "A Bader charge is not an oxidation state: in a salt it's usually smaller, and in an alloy it also counts how the atoms share the space.", "Our own script averages the atoms' charges, and gives any maximum of the density on a bond between two like atoms of a non-metal or metalloid to those atoms.", "Electrons between the atoms, as in an electride, count as an atom's unless the density has a maximum there.", "The values leave out spin–orbit coupling."], "structure": {"cell": {"a": 3.898, "b": 12.835, "c": 4.171}, "sites": [["Mg", "4c", 0, 0.094, 0.25], ["Au", "4c", 0, 0.4255, 0.25], ["Au", "4c", 0, 0.7533, 0.25]], "relaxed_in": "r²SCAN", "starting_structure": "a calculated one from the Materials Project"}, "values": {"mean_charges_e": {"Mg": 1.63, "Au": -0.82}, "charges_of_unlike_sites_e": {"Au1": -1.02, "Au2": -0.61}, "mean_basin_volumes_Å3": {"Mg": 5.7, "Au": 23.2}}, "ground_state": {"method": "r²SCAN", "program": "our DFT code", "energy_above_hull_meV_per_atom": 4, "magnetic_order": "none"}, "run_times": {"this_property": ["Our DFT code, r²SCAN single point with Bader charges (6 atoms, 864 k-points): 18 s on 4 vCPUs (AMD EPYC)."]}}